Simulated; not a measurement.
{"formula": "Hf3AuGa3", "space_group": "C2/m", "property": "Mössbauer parameters", "of": {"nucleus": "197Au"}, "method": {"name": "r²SCAN", "program": "dft", "known_error": "Those of linear gold(I) were 11 to 38% too small, and those of square-planar gold(III) up to 1.9 mm/s off, most of all where the measured one is near zero."}, "notes": ["Spin–orbit coupling is left out, which can move the gradients at and beside Hf and Au. In our tests it moved some heavy elements' by next to nothing, and Bi's in Bi₂Se₃ by over half.", "The line was fitted to shifts from −1.47 to +2.45 mm/s, so one outside that range may be further off."], "values": {"sites": {"Au": {"isomer_shift_mm_per_s": null, "quadrupole_splitting_mm_per_s": 2.02, "Vzz_1e21_V_per_m2": 18.6, "asymmetry": 0.41, "Vzz_axis": "at 73° to its shortest bond (to Ga)"}}}, "structure": {"cell": {"a": 10.213, "b": 4.016, "c": 13.191, "beta": 108.77}, "sites": [["Hf", "4i", 0.0119, 0, 0.3674], ["Hf", "4i", 0.1108, 0, 0.9237], ["Hf", "4i", 0.2356, 0, 0.2201], ["Au", "4i", 0.2708, 0, 0.6147], ["Ga", "4i", 0.3758, 0, 0.4559], ["Ga", "4i", 0.3859, 0, 0.9274], ["Ga", "4i", 0.4905, 0, 0.7788]], "relaxed_in": "r²SCAN", "starting_structure": "a guess, made by putting other elements into a known structure and scaling its cell"}, "ground_state": {"method": "r²SCAN", "program": "dft", "energy_above_hull_meV_per_atom": 36, "magnetic_order": "none"}, "notes_on_the_results": {"notes": ["The parameters are for atoms at rest. Velocities are for the γ ray of 77.3 keV. The splitting has the sign of eQVzz, for the ground level's tabulated quadrupole moment Q of +547 mb (Stone, IAEA, INDC(NDS)-0833, 2021).", "At Au the isomer shift comes out as +4.47 mm/s.", "By Löwdin's projections in the DFT code, Au's d orbitals hold 9.47 electrons, and dxy + dx²−y² − (dxz + dyz)/2 − dz² is −0.03, with z along the axis of Vzz. These counts move charge from anions to cations, so they compare only between sites with like neighbours, and to about 0.03 electron. A positive imbalance makes Vzz more positive, but uneven p orbitals, which aren't counted, often outweigh it.", "The isomer shift is against a source in Pt, from the density at the nucleus by a straight line that is fitted to the measured shifts of 12 sites. It misses those by nearly a fifth of their range, so the shift isn't given as a value."]}, "run_times": {"this_property": ["r²SCAN single point with electric field gradients (14 atoms, 800 k-points): 43 s on 16 vCPUs (Intel Xeon).", "r²SCAN single point with electric field gradients on a coarser k-mesh as a check (14 atoms, 400 k-points): 2.2 min on 4 vCPUs (Intel Xeon).", "r²SCAN single point (14 atoms, 400 k-points): 44 s on 16 vCPUs (Intel Xeon).", "Together these used 32 vCPU-minutes."]}}